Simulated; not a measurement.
{"formula": "ZrTaRu", "space_group": "Cmcm", "property": "optical response and colour of a metal", "method": {"name": "r²SCAN", "program": "dft", "known_error": "In our tests on 21 metals, its reflectance near 633 nm missed the measured one by 4 percentage points in the median, but by 19 to 28 in copper, TiN and AuAl₂, and in an earlier test by 38 in VN."}, "notes": ["The spectrum is that of independent particles, without local fields or spin–orbit coupling. The free electrons' damping isn't calculated, but taken as 0.1 eV. The transitions between bands are smeared by 0.1 eV, and their lifetimes, which would smooth peaks and dips, are left out.", "A reflectance is a flat surface's at normal incidence, and the colour is that of its mirror reflection in daylight. They and ε are means over polarisations. The film is free-standing and has that mean ε, and the sunlight is AM1.5G. The sphere is far smaller than the wavelength, and a value for a range is a mean over photon energy.", "The lowest plasmon is taken as the first energy at which ε₁ rises through zero with an ε₂ under 2, or under 5 if that zero is sharp. The strongest peak of energy loss can lie far higher. Over 8 eV ε₁ often grazes zero, so the plasmon can be many eV wide, and another zero could have counted. Its energy hasn't been tested against measurement."], "structure": {"cell": {"a": 3.252, "b": 14.212, "c": 4.568}, "sites": [["Zr", "4c", 0, 0.081, 0.25], ["Ta", "4c", 0, 0.7582, 0.25], ["Ru", "4c", 0, 0.4143, 0.25]], "relaxed_in": "r²SCAN", "starting_structure": "a calculated one from the Alexandria database"}, "values": {"unscreened_plasma_energy_of_free_electrons_eV": 4.58, "least_unscreened_plasma_energy_over_polarisations_eV": 3.27, "polarisation_of_plasmon_and_onset": "along c", "lowest_plasmon_eV": 15.31, "interband_onset_eV": null, "reflectance_percent": {"450 nm": 55, "550 nm": 60, "633 nm": 61, "650 nm": 61}, "permittivity_at_633_nm": {"ε1": 5.6, "ε2": 37}, "interband_ε2": {"0.5 eV": 27, "0.75 eV": 35, "1 eV": 34, "1.25 eV": 31, "1.5 eV": 31, "2 eV": 36, "3 eV": 23, "5 eV": 13}, "colour_CIELAB": {"L*": 82, "a*": 0, "b*": 4, "C*": 4}, "sunlight_absorbed_by_an_opaque_piece_percent": 41, "daylight_through_a_10_nm_film_percent": 13, "width_of_hyperbolic_range_eV": 0.0, "absorption_of_a_small_sphere_in_water_um2_per_um3": {"400 to 700 nm": 9.5, "700 to 1350 nm": 3.5}, "mean_interband_ε2_from_800_to_2500_nm": 32}, "ground_state": {"method": "r²SCAN", "program": "dft", "energy_above_hull_meV_per_atom": 26, "magnetic_order": "none"}, "notes_on_the_results": {"notes": ["The free electrons' plasma energy is 4.58 eV (4.9 along a, 3.3 along b and 5.3 along c). The plasmon is given for light polarised along c, where the crystal conducts best. That polarisation's ε₁ first rises through zero at 0.85 eV, but with an ε₂ of 30 that is too damped to count as a plasmon. The lowest zero that is sharp, or has little loss, is the plasmon at 15.31 eV.", "Up to 8 eV, the mean ε₂ of the transitions between bands has local peaks of 35 at 0.8 eV and 37 at 1.8 eV. For light polarised along c, the ε₂ of the transitions between bands is already over 1 at 0.3 eV, the lowest energy that is looked at, so no onset is given. A clear window, in which it stays under 1 just above the plasmon, is looked for only where the plasmon lies under 5 eV.", "The absorption of a small sphere of it in water has no strong, clear peak between 0.5 and 5 eV, but rises to 40 μm² per μm³ by 5 eV. The sphere's plasmon needs ε₁ near −3.5 and a small ε₂.", "From 2.74 eV to 3.27 eV, ε₁ is negative for one polarisation and positive for another, and that is the widest of several such stretches. But to count as hyperbolic it has to be larger in size than ε₂ in both, and no such range is 0.05 eV wide. Within that stretch it comes nearest at 3.00 eV, where ε is −3.6 + 22i along a, −2.9 + 24i along b and 4.1 + 23i along c."]}, "run_times": {"this_property": ["r²SCAN single point with independent-particle optics (6 atoms, 560 k-points, 280-point k-mesh for the optics, 104 bands, k·p interpolation between the k-points): 71 s on 4 vCPUs (AMD EPYC)."]}}